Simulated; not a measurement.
{"formula": "Ag3PbF7", "space_group": "Cm", "property": "band gap", "method": {"name": "HSE06, without phonons or spin–orbit coupling, but for the values that name the coupling", "program": "dft", "known_error": "In our tests on 80 compounds of Cu or Ag, HSE06 missed the measured gap by 0.35 eV on average, and was usually too narrow."}, "notes": ["The change that spin–orbit coupling makes to the gap is from HSE06 made self-consistent with it.", "In our tests on five halides of Tl or Pb, HSE06's gap with the coupling was 0.4 to 1.0 eV narrower than the measured one.", "Coordinates of k are in the reciprocal axes of the conventional cell."], "caution": "The crystal's structure or ground state is in some doubt; see the notes after the results.", "values": {"band_gap_eV": 1.71, "gap_type": "indirect", "valence_top_at": "zone-boundary point k = (1, 0, −0.5)", "conduction_bottom_at": "Γ", "least_direct_gap_eV": 1.75, "least_direct_gap_at": "Γ", "band_gap_with_spin_orbit_eV": 1.62, "least_direct_gap_with_spin_orbit_eV": 1.67}, "structure": {"cell": {"a": 7.837, "b": 7.645, "c": 6.326, "beta": 120.55}, "sites": [["Ag", "2a", 0, 0, 0], ["Ag", "4b", -0.0023, 0.2258, 0.4131], ["Pb", "2a", 0.4483, 0, 0.9042], ["F", "2a", 0.1257, 0, 0.716], ["F", "2a", 0.3655, 0, 0.1829], ["F", "2a", 0.6603, 0, 0.7904], ["F", "4b", 0.1425, 0.3073, 0.1577], ["F", "4b", 0.3576, 0.2246, 0.6771]], "relaxed_in": "r²SCAN", "starting_structure": "a calculated one from the Alexandria database"}, "ground_state": {"method": "r²SCAN", "program": "dft", "energy_above_hull_meV_per_atom": 29, "band_gap_eV": 0.38, "band_gap_with_spin_orbit_eV": 0.3, "magnetic_order": "none"}, "notes_on_the_results": {"notes": ["The coupling changes the ground state's gap by at most a third, and on average narrows its direct gaps by under a third of the least one, so the bands are taken not to be inverted by it.", "The remaining notes are on the crystal's structure and ground state.", "The crystal's relaxation moved far from the starting structure."]}, "run_times": {"this_property": ["HSE06 single point with band energies, 2 runs (11 atoms): 40 s (100 k-points, bands at 6 k-points) and 58 s (80 k-points, bands at 5 k-points) on 16 vCPUs (Intel Xeon).", "HSE06+SOC single point with band energies (11 atoms, 80 k-points, bands at 2 k-points): 8.4 min on 16 vCPUs (Intel Xeon).", "Together these used 2.7 vCPU-hours."]}}